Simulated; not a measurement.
{"formula": "Sr3Al3Ge2SbO14", "space_group": "P321", "property": "doping limits", "method": {"name": "r²SCAN supercells of the charged native defects, at one k-point, corrected for their size, and set against HSE06's band edges", "program": "VASP 6.6.1, with our DFT code for the band edges and the permittivity, and pydefect 0.10.1 for the correction", "known_error": "Where two crystals' limits differed by 0.75 eV or more, the one with the lower value had reached the higher measured carrier density in 26 of 26 p-type pairs, mostly against three oxides, and 36 of 47 n-type ones, and in wide gaps the limits can be too hopeful by 0.7 eV or more."}, "notes": ["A limit is the Fermi level at which the first of these native defects costs nothing, and says nothing of whether a dopant dissolves or is shallow.", "The remaining notes are on the crystal's structure and ground state.", "The gap in r²SCAN is typically 20 to 30% too narrow, by our tests."], "caution": "Some of these results are doubtful; see the notes after them.", "values": {"host_band_gap_eV": 5.47, "p_type_limit_above_valence_band_eV": 1.67, "n_type_limit_below_conduction_band_eV": 1.03, "growth_for_these_limits": "the best for each doping", "are_only_lower_bounds": true}, "structure": {"cell": {"a": 8.311, "c": 5.051}, "sites": [["Sr", "3e", 0.4259, 0, 0], ["Al", "3f", 0.7512, 0, 0.5], ["Ge", "2d", "1/3", "2/3", 0.4771], ["Sb", "1a", 0, 0, 0], ["O", "2d", "1/3", "2/3", 0.8167], ["O", "6g", 0.0968, 0.2195, 0.7633], ["O", "6g", 0.1586, 0.6998, 0.334]], "relaxed_in": "r²SCAN", "starting_structure": "a calculated one from the Materials Cloud three-dimensional crystals database, as copied in the data set Massive Atomic Diversity"}, "ground_state": {"method": "r²SCAN", "program": "our DFT code", "energy_above_hull_meV_per_atom": 0, "magnetic_order": "none"}, "notes_on_the_results": {"notes": ["The limits are from vacancies of Sr, Al, Ge, Sb and O; the vacancy of a whole GeO₄ ion; interstitial Sr, Al, Ge, Sb and O; the antisites O on Sr, O on Al, O on Sb, O on Ge, Sr on O, Al on O, Al on Sr, Sb on O, Sb on Sr, Sb on Al, Sb on Ge, Ge on O, Ge on Sr, Ge on Al, Sr on Sb, Al on Sb, Al on Ge and Ge on Sb. Net charges are in brackets, with any spin. With its electrons paired, each is taken at its usual charges, or, if it has none, at growing charges of both signs, up to one that is too great for it, and beyond 4 only as far as its ions' full charges lead. Unpaired electrons are tried where one of those states has a level for them. A listed state needn't be the defect's stable one anywhere in the gap, and at a high charge may include carriers that the host traps beside it. No molecular ion was calculated as an interstitial. The supercell has 69 atoms, and its images lie 9.7 Å apart. There, at one mean-value k-point, away from Γ, VASP relaxed 254 defect structures with PBEsol, and then, with r²SCAN, each defect's best at each charge that it held. A relaxation stops, often at its first step in the second functional, once it is predicted to gain under 4 meV more in the first or 8 meV in the second, and that gain is counted. One that runs out of steps may have up to 50 meV left. The size correction (after Kumagai and Oba) uses a static permittivity of 9.5 to 12.5 by axis.", "Aligned by the mean electrostatic potential, HSE06's valence-band top lies 0.83 eV below r²SCAN's, and its conduction-band bottom 0.30 eV above r²SCAN's, whose gap is 4.34 eV with the supercell's settings. These values leave out spin–orbit coupling, which hardly changes the ground state's gap. The chemical potentials are bounded by the crystal's competing phases, calculated in our DFT code with r²SCAN at 0 K, and by O₂ at 1000 K and 1 bar, with free energies from CODATA and the NIST-JANAF tables. Any lower form of its own formula is ignored.", "p-type limit: 1.67 eV, counted from the valence-band top into the gap. With the Fermi level there, Sb on Al (2+) and Ge on Al (+) cost nothing. This is in the growth that favours p-type doping most, with chemical potentials, counted from the elements at 0 K, of −5.58 eV for Sr, −6.67 eV for Al, −4.02 eV for Ge, −3.41 eV for Sb and −1.10 eV for O, in equilibrium with O₂ gas at 1000 K and 1 bar, solid Sr₂Al₆O₁₁ from the Materials Project and solid Sr₂AlSbO₆ from the Materials Project.", "In that growth, with the Fermi level at the valence-band top, the formation energies, in the order in which the donors would pin it, are −3.34 eV for Sb on Al (2+), −1.67 eV for Ge on Al (+), −5.39 eV for the GeO₄ vacancy (4+), −1.04 eV for Sb on Ge (+), −2.05 eV for the O vacancy (2+), −5.08 eV for the GeO₄ vacancy (5+, spin 1/2), −2.85 eV for interstitial Al (3+), −2.42 eV for interstitial Ge (4+), −1.73 eV for the GeO₄ vacancy (3+, spin 1/2), −2.26 eV for Al on O (5+), −1.73 eV for Sr on O (4+), −1.32 eV for Al on O (4+, spin 1/2), −0.69 eV for Sb on Sr (3+), −0.76 eV for Ge on O (6+), −0.52 eV for Sb on O (5+), −0.46 eV for interstitial Sb (5+), −0.21 eV for interstitial Ge (3+, spin 1/2), 0.01 eV for Sb on Sr (2+, spin 1/2), 0.03 eV for interstitial Sr (2+), 0.04 eV for interstitial Sb (3+), 0.12 eV for Ge on O (4+), 0.45 eV for Sb on O (4+, spin 1/2), 0.81 eV for Ge on O (5+, spin 1/2), 0.58 eV for Sr on O (3+, spin 1/2), 0.77 eV for Al on O (3+), 0.36 eV for Sb on Al (+, spin 1/2), 1.08 eV for Ge on Sr (2+), 1.82 eV for Sb on O (3+), 2.52 eV for O on Ge (4+), 0.66 eV for Sb on Sr (+), 1.36 eV for interstitial Ge (2+), 2.06 eV for Ge on O (3+, spin 1/2), 2.17 eV for O on Ge (3+, spin 1/2), 1.30 eV for Al on Sr (+), 2.70 eV for Sr on O (2+), 1.41 eV for the O vacancy (+, spin 1/2), 3.78 eV for O on Ge (2+), 4.11 eV for Ge on O (2+), 6.22 eV for O on Sb (3+, spin 1), 4.29 eV for Al on O (2+, spin 1/2), 4.79 eV for Sb on O (2+, spin 1/2), 5.33 eV for O on Al (2+, spin 1/2), 2.71 eV for Ge on Sr (+, spin 1/2), 6.40 eV for O on Sb (2+, spin 1/2), 6.59 eV for O on Sr (2+, spin 1), 5.01 eV for O on Ge (+, spin 1/2), 5.47 eV for interstitial Ge (+, spin 1/2), 6.24 eV for O on Al (+), 7.19 eV for O on Sr (+, spin 1/2), 7.56 eV for Sb on O (+), 8.13 eV for Ge on O (+, spin 1/2), 8.31 eV for O on Sb (+, spin 1) and 8.59 eV for Al on O (+). Where a defect costs more at a greater charge, by these energies it never takes that charge with the Fermi level in the gap. For a lower form of interstitial Sb (5+), interstitial Sb (4+), a lower form of Sr on O (4+), a lower form of Al on O (2+, spin 1/2), a lower form of Sb on O (3+), Sb on O (7+), a lower form of Sb on Sr (3+), a lower form of Ge on O (2+) and a lower form of Ge on O (6+) there is only a rough estimate from PBEsol, by which each would pin the Fermi level later. Sb on Al (2+) has 6 O at 1.90 to 2.16 Å, where Al had 4 O at 1.78 Å, and lies 0.3 Å off the site.", "n-type limit: 1.03 eV, counted from the conduction-band bottom into the gap. With the Fermi level there, Al on Ge (−) costs nothing. This is in the growth that favours n-type doping most, with chemical potentials, counted from the elements at 0 K, of −4.82 eV for Sr, −5.06 eV for Al, −0.91 eV for Ge, −0.07 eV for Sb and −2.29 eV for O, in equilibrium with solid SrSb₂O₆ from the Materials Project, solid Sr₃Al₂Ge₄O₁₄ from our own calculations, solid Sb₂O₃ from the Materials Project and solid SrGeO₃ from the Materials Project. The limit depends on how stable solid Sr₃Al₂Ge₄O₁₄ really is, for which only a predicted structure was used.", "In that growth, with the Fermi level at the conduction-band bottom, the formation energies, in the order in which the acceptors would pin it, are −1.03 eV for Al on Ge (−), −0.98 eV for Ge on Sb (−), −1.74 eV for interstitial O (2−), −1.55 eV for the Sr vacancy (2−), −1.06 eV for Al on Sb (2−), −1.74 eV for O on Sr (4−), −1.19 eV for the Al vacancy (3−), −1.02 eV for Ge on Sb (3−), −1.30 eV for the Sb vacancy (5−), 0.19 eV for O on Sr (3−, spin 1/2), 0.19 eV for Sr on Sb (3−), 0.60 eV for the Sb vacancy (4−, spin 1/2), 0.32 eV for Sb on Ge (−), 1.65 eV for O on Sb (5−), 2.71 eV for O on Sb (4−, spin 1/2), 2.13 eV for O on Al (3−), 1.77 eV for the Al vacancy (2−, spin 1/2), 1.00 eV for interstitial O (−, spin 1/2), 2.43 eV for O on Sr (2−), 4.18 eV for Sb on O (3−), 5.81 eV for Ge on O (4−), 4.63 eV for O on Sb (3−), 3.15 eV for Sr on Sb (2−, spin 1/2), 3.83 eV for O on Al (2−, spin 1/2), 6.07 eV for Ge on O (3−, spin 1/2), 2.13 eV for Al on Sb (−, spin 1/2), 2.43 eV for Ge on Al (−), 9.93 eV for Al on O (4−, spin 1/2), 5.37 eV for Ge on O (2−), 5.86 eV for O on Ge (2−), 3.22 eV for the Sr vacancy (−, spin 1/2), 9.77 eV for Al on O (3−), 7.35 eV for O on Sb (2−, spin 1/2), 4.63 eV for Sb on O (−), 5.22 eV for O on Sr (−, spin 1/2), 5.97 eV for Ge on O (−, spin 1/2), 6.81 eV for O on Al (−), 8.02 eV for O on Ge (−, spin 1/2), 9.53 eV for Al on O (−) and 10.36 eV for O on Sb (−, spin 1). Where a defect costs more at a greater charge, by these energies it never takes that charge with the Fermi level in the gap. For the Ge vacancy (4−), a lower form of O on Al (3−), O on Sb (7−), O on Ge (4−), Sr on O (2−), Sr on O (4−), a lower form of Al on O (−), a lower form of Al on O (3−), Al on O (2−), a lower form of Sb on O (3−) and a lower form of Ge on O (4−) there is only a rough estimate from PBEsol, by which each would pin the Fermi level later. Al on Ge (−) has 4 O at 1.73 to 1.76 Å, where Ge had 4 O at 1.72 to 1.76 Å.", "HSE06 often falls short in a gap this wide. DD-RSH-CAM, a hybrid whose exact exchange follows the crystal's screening in r²SCAN, puts the band edges 7.6 eV apart, by our DFT code and without spin–orbit coupling. In oxides that is often 0.5 eV or more too wide. With its edges in place of HSE06's, the same defects would give a p-type limit of 3.19 eV and an n-type limit of 1.63 eV. That can't be trusted across so large a difference, but the limits from HSE06 are probably too hopeful.", "O on Sr (4+), O on Sr (3+), O on Al (3+), O on Sb (4+), Al on Sr (2+) and Ge on Sr (3+) are left out, since each doesn't hold that charge here, and takes electrons from the valence band or from distant atoms. O on Al (5−), O on Ge (6−), Sb on O (2−) and Ge on Sb (2−) are left out, since each doesn't hold that charge here, and gives electrons to the conduction band or to distant atoms. Whether a defect holds a charge was tested only in PBEsol or r²SCAN, so a state that is left out might be held with the Fermi level between r²SCAN's band edge and HSE06's. A hole or an electron in a wide orbital that is made of a band's own states is taken to move with that band's edge from r²SCAN to HSE06. The formation energies above include that change, which is 0.83 eV for O on Sr (2+, spin 1), 0.83 eV for O on Sr (+, spin 1/2), 0.83 eV for the Sr vacancy (−, spin 1/2) and 0.60 eV for Ge on Al (−)."]}, "run_times": {"this_property": ["Our DFT code, r²SCAN single point (23 atoms, 36 k-points): 21 s on 4 vCPUs (Intel Xeon Platinum 8259CL).", "Our DFT code, HSE06 single point with band energies (23 atoms, 36 k-points, bands at 2 k-points): 74 s on 16 vCPUs (AMD EPYC).", "Our DFT code, r²SCAN single point with band energies (23 atoms, 72 k-points, bands at 4 k-points): 18 s on 4 vCPUs (AMD EPYC).", "Our DFT code, r²SCAN DFPT Γ-point phonons, permittivity and Born charges with their ground state (23 atoms, 36 k-points, further k-points of its own for the field's response): 71 s on 16 vCPUs (AMD EPYC).", "pydefect, finite-size charge corrections, 353 runs: 2 to 5 s each on 4 vCPUs, summing to 16 min.", "Our DFT code, r²SCAN DFPT permittivity and Born charges with their ground state (23 atoms, 36 k-points, further k-points of its own for the field's response): 24 s on 16 vCPUs (AMD EPYC).", "Our DFT code, RPA@r²SCAN dielectric matrix at one q-point with its ground state (23 atoms, 2 k-points, 1,261 empty bands, 150 eV screening cutoff): 29 s on 16 vCPUs (AMD EPYC).", "Our DFT code, DD-RSH-CAM single point (23 atoms, 36 k-points): 61 s on 16 vCPUs (AMD EPYC).", "Our DFT code, DD-RSH-CAM's screened stand-in single point with band energies (23 atoms, 36 k-points, bands at 2 k-points): 92 s on 16 vCPUs (AMD EPYC).", "Its runs, timed or not, include those on the perfect crystal, and any on an element, but not those behind its hull of competing phases."]}}